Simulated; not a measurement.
{"formula": "Sr2GaSiP", "space_group": "P2_1/m", "property": "point defect", "of": {"defect": "Mg on Ga's site"}, "method": {"name": "r²SCAN+rVV10 supercell at one k-point, searched from several starting structures in PBEsol, corrected for its size, and set against HSE06's band edges", "program": "VASP 6.6.1, with our DFT code for the band edges and the permittivity, and pydefect 0.10.1 for the correction", "known_error": "Twenty-four acceptors' levels were 0.26 eV from measured ones on average, and mostly too deep; formation energies were 0.5 eV off for Schottky and Frenkel pairs, nearly all in halides, and a like calculation of neutral oxygen vacancies was 0.8 eV off."}, "notes": ["Charges from +1 to −1 were calculated, in a supercell of 50 atoms whose images lie 10.9 Å apart. There, at one mean-value k-point, away from Γ, VASP relaxed ten defect structures with PBEsol, and then, with r²SCAN+rVV10, the best at each charge that the defect held. A relaxation stops, often at its first step in the second functional, once it is predicted to gain under 4 meV more in the first or 8 meV in the second, and that gain is counted. One that runs out of steps may have up to 50 meV left. The size correction (after Kumagai and Oba) uses a static permittivity of 17 to 26 by axis.", "Only the nearest neighbours are listed, so longer bonds may be left out."], "caution": "Some of these results are doubtful; see the notes after them.", "values": {"host_band_gap_eV": 0.44, "stable_charges": [0, -1], "transition_levels": [{"charges": "0/-1", "above_valence_band_eV": 0.01, "below_conduction_band_eV": 0.43, "kind": "shallow acceptor"}], "formation_energy_with_fermi_level_at_valence_band_top_eV": {"+1": 1.94, "0": 1.16, "-1": 1.17}, "formation_energy_with_fermi_level_in_mid_gap_eV": 0.95, "growth_for_these_energies": {"favours_the_defect": "most", "chemical_potentials_from_elements_at_0_K_eV": {"Mg": -0.78, "Ga": -0.53}, "in_equilibrium_with": ["the phases into which the crystal would decompose, in its place", "solid Sr₃P₂ from the Materials Project", "solid SrGaSi from the Materials Project", "solid Sr₂Ga₃Si from OQMD", "solid Sr₄SiP₄ from the Materials Project", "solid Sr₂MgP₂ from OQMD"]}}, "structure": {"cell": {"a": 7.446, "b": 4.199, "c": 9.317, "beta": 107.5}, "sites": [["Sr", "2e", 0.1842, 0.25, 0.4029], ["Sr", "2e", 0.231, 0.25, 0.964], ["Ga", "2e", 0.5024, 0.25, 0.7344], ["Si", "2e", 0.68, 0.25, 0.3004], ["P", "2e", 0.823, 0.25, 0.8232]], "relaxed_in": "r²SCAN+rVV10", "starting_structure": "a calculated one from the Alexandria database"}, "ground_state": {"method": "r²SCAN+rVV10", "program": "our DFT code", "energy_above_hull_meV_per_atom": 102, "magnetic_order": "none"}, "notes_on_the_results": {"notes": ["Aligned by the mean electrostatic potential, HSE06's valence-band top lies 0.21 eV below r²SCAN+rVV10's, and its conduction-band bottom 0.11 eV above r²SCAN+rVV10's, whose gap is 0.12 eV with the supercell's settings. Unless it is said below, a deep level stays put while those edges move, so its depth changes by that edge's shift.", "The level (0/−1) is shallow: no deeper state of its hole was found by a search that began in PBEsol, and a hydrogen-like model with a calculated band mass of 0.26 free-electron masses binds it by under 0.01 eV. No positive state was found to be stable in the gap (though the crossing (+1/−1) lies only 0.39 eV inside the valence band).", "At a charge of −1, it has 1 P at 2.38 Å and 2 Si at 2.63 Å, where Ga had 1 P at 2.28 Å and 2 Si at 2.47 Å.", "At a charge of +1 it or the atoms near it can rearrange, but the best such structure that was found misses being stable by 0.78 eV where it comes nearest: it has 1 P at 2.45 Å and 2 Si at 2.57 to 2.71 Å, where Ga had 1 P at 2.28 Å and 2 Si at 2.47 Å, and lies 0.4 Å off the site, and 2 P atoms have moved 0.9 to 1.1 Å off their sites, and two P have formed a bond of 2.28 Å.", "These energies put the crystal 102 meV per atom above its competing phases of other formulas, so it is taken as level with them, which narrows the chemical potentials' range or fixes them.", "No growth is in equilibrium with so unstable a crystal. Its own atoms' chemical potentials are on average 0.10 eV higher than those that are used, and one element's may be many times that, which would shift the formation energies, but not the levels.", "The remaining notes are on the crystal's structure and ground state.", "In r²SCAN+rVV10, a gap as narrow as this crystal's is often half the real one, or less."]}, "run_times": {"this_property": ["Our DFT code, r²SCAN single point, 2 runs (10 atoms): 6 s (36 k-points) and 14 s (144 k-points) on 4 vCPUs (AMD EPYC).", "Our DFT code, r²SCAN single point with band energies (10 atoms, 90 k-points, bands at 157 k-points): 9 s on 16 vCPUs (AMD EPYC).", "Our DFT code, r²SCAN single point with band energies, 2 runs (10 atoms): 15 s (90 k-points, bands at 35 k-points) and 36 s (72 k-points, bands at 4 k-points) on 4 vCPUs.", "Our DFT code, HSE06 single point with band energies, 4 runs (10 atoms, 70 k-points): from 1.9 min (bands at 4 k-points) to 9.0 min (bands at 8 k-points) on 16 vCPUs, summing to 18 min.", "Our DFT code, r²SCAN DFPT Γ-point phonons, permittivity and Born charges with their ground state (10 atoms, 144 k-points, further k-points of its own for the field's response): 3.4 min on 16 vCPUs (AMD EPYC).", "pydefect, finite-size charge corrections, 9 runs: 2 s each on 4 vCPUs (AMD EPYC), summing to 18 s.", "Its runs, timed or not, include those on the perfect crystal, and any on an element, but not those behind its hull of competing phases."]}}